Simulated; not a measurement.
{"formula": "Ca2HgBr6", "space_group": "C2/m", "property": "refractive index and optical absorption", "method": {"name": "r²SCAN+rVV10 by independent particles, moved to HSE06's gap, without excitons, local fields, phonons or spin–orbit coupling", "program": "dft", "known_error": "In our tests on 54 crystals with direct gaps over 1.2 eV, it missed the refractive index measured below the gap by 3% on average, while Abbe numbers were about a quarter too high, and absorption near the edge was often only half the measured."}, "notes": ["Local fields would lower the index and the absorption most for light polarised perpendicular to its layers. In our tests on four layered semiconductors, that index less the one within the layers was 0.2 to 0.6 too high, so a large birefringence may be half the real one, and a small one many times too small or of the wrong sign. If p, d or f levels of Hg form a band edge, spin–orbit coupling mixes them, which can brighten a weak or forbidden transition, though not one that parity forbids, and can shrink the spread between polarisations.", "The onsets share the error of HSE06's gap. In our tests on 150 semiconductors to which it gave 1 to 4 eV, HSE06 missed the measured gap by 0.3 eV on average, and was up to about 1 eV too narrow in ionic ones.", "The remaining notes are on the crystal's structure and ground state.", "The gap of a halide in r²SCAN+rVV10 is typically 25 to 35% too narrow, by our tests."], "caution": "Some of these results are doubtful; see the notes after them.", "structure": {"cell": {"a": 14.432, "b": 4.159, "c": 9.563, "beta": 102}, "sites": [["Ca", "4i", 0.3362, 0, 0.6698], ["Hg", "2a", 0, 0, 0], ["Br", "4i", 0.0226, 0, 0.302], ["Br", "4i", 0.3047, 0, 0.361], ["Br", "4i", 0.3633, 0, 0.9788]], "relaxed_in": "r²SCAN+rVV10", "starting_structure": "a calculated one from the Alexandria database"}, "values": {"refractive_index_at_long_wavelengths": 1.93, "electronic_permittivity": 3.71, "refractive_index_at_589_nm": 1.99, "refractive_index_at_589_nm_by_polarisation": {"at 29° from a": 1.97, "at 41° from c": 2.0, "along b": 2.01}, "birefringence_at_long_wavelengths": 0.037, "birefringence_at_589_nm": 0.037, "abbe_number": 18, "onset_of_direct_absorption_at_1_per_μm_eV": 3.37, "onset_above_band_gap_eV": 0.32, "onset_of_direct_absorption_at_10_per_μm_eV": 3.78, "direct_absorption_at_589_nm_per_μm": 0, "efficiency_of_an_ideal_solar_cell_0.5_μm_thick_by_direct_absorption_percent": 1.7}, "ground_state": {"method": "r²SCAN+rVV10", "program": "dft", "energy_above_hull_meV_per_atom": 17, "magnetic_order": "none"}, "notes_on_the_results": {"notes": ["Every transition is moved up by 0.71 eV, which makes the least direct gap 3.27 eV, as in HSE06. The band gap in HSE06 is 3.04 eV, and without phonons nothing is absorbed between the two.", "The transition across r²SCAN+rVV10's least direct gap, at Γ, is weak: its Kane energy 2|p|²/m is 0.75 eV, as a mean over polarisations. That is summed over the 2 transitions within about 0.03 eV of the lowest. The first transition at that point whose mean Kane energy is 1 eV or more lies 0.33 eV higher.", "Some polarisation reaches 1 per μm at 3.29 eV, and at 3.52 eV all of them do, a spread of 0.22 eV. The first polarisation lies at 23° from a and the last at 28° from c, 82° apart.", "Up to 10 eV, the mean ε₂, smoothed by 0.1 eV, has peaks of 1.5 at 3.9 eV, 2.7 at 5.1 eV and 5.9 at 8.6 eV.", "Sunlight (AM1.5G) offers 1.6 mA/cm² above the band gap of 3.04 eV, of which a film 500 nm thick on a mirror, with no reflection at its front, absorbs 0.7 by direct transitions. With only the radiative loss of a perfect absorber with that gap, a film's efficiency would be 1.7%.", "Spin–orbit coupling, which is left out, narrows the least direct gap by 0.10 eV, and may move the onsets by as much."]}, "run_times": {"this_property": ["HSE06 single point with band energies (9 atoms, 36 k-points, bands at 4 k-points): 27 s on 16 vCPUs (Intel Xeon).", "r²SCAN+rVV10 single point with independent-particle optics (9 atoms, 60 k-points, 101 bands, k·p interpolation between the k-points): 73 s on 4 vCPUs (Intel Xeon).", "r²SCAN+rVV10 single point with independent-particle optics (9 atoms, 60 k-points, 1 k-point for the optics, 31 empty bands): 31 s on 4 vCPUs (Intel Xeon).", "Together these used 14 vCPU-minutes."]}}